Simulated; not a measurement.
{"formula": "CuInSeS", "space_group": "Cc", "property": "point defect", "of": {"defect": "S vacancy"}, "method": {"name": "r²SCAN supercell at one k-point, searched from several starting structures in PBEsol, corrected for its size, and set against HSE06's band edges", "program": "VASP 6.6.1, with our DFT code for the band edges and the permittivity, and pydefect 0.10.1 for the correction", "known_error": "Seven anion vacancies' levels were 0.6 eV from measured ones on average; formation energies were 0.5 eV off for Schottky and Frenkel pairs, nearly all in halides, and a like calculation of neutral oxygen vacancies was 0.8 eV off."}, "notes": ["The remaining notes are on the crystal's structure and ground state.", "r²SCAN puts Cu's and Ag's filled d levels too high, so such a compound's gap is typically 0.6 to 1.1 eV too narrow, and can close."], "caution": "Some of these results are doubtful; see the notes after them.", "structure": {"cell": {"a": 8.006, "b": 8.007, "c": 6.958, "beta": 125.06}, "sites": [["Cu", "4a", 0, 0.1088, 0], ["In", "4a", 0.0193, 0.3709, 0.4992], ["Se", "4a", 0.3713, 0.1419, 0.2489], ["S", "4a", 0.401, 0.3873, 0.7497]], "relaxed_in": "r²SCAN", "starting_structure": "a calculated one from the Open Quantum Materials Database"}, "values": {"host_band_gap_eV": 1.0, "stable_charges": [0], "transition_levels": [], "formation_energy_with_fermi_level_at_valence_band_top_eV": {"0": 1.36, "-1": 2.79, "-2": 4.32}, "formation_energy_with_fermi_level_in_mid_gap_eV": 1.36, "growth_for_these_energies": {"favours_the_defect": "most", "chemical_potentials_from_elements_at_0_K_eV": {"S": -1.04}, "in_equilibrium_with": ["elemental Cu", "solid CuInS₂ from the Materials Project", "solid CuInSe₂ from the Materials Project", "solid InSe from the Materials Project"]}, "opposite_growth": {"chemical_potentials_from_elements_at_0_K_eV": {"S": -0.16}, "in_equilibrium_with": ["elemental Se", "solid CuInS₂ from the Materials Project", "solid CuInSe₂ from the Materials Project"], "adds_to_formation_energy_eV": 0.87}}, "ground_state": {"method": "r²SCAN", "program": "our DFT code", "energy_above_hull_meV_per_atom": 2, "magnetic_order": "none"}, "notes_on_the_results": {"notes": ["Charges from +2 to −2 were calculated, in a supercell of 48 atoms whose images lie 10.6 Å apart. There, at one mean-value k-point, away from Γ, VASP relaxed twelve defect structures with PBEsol, and then, with r²SCAN, the best at each charge that the defect held. A relaxation stops, often at its first step in the second functional, once it is predicted to gain under 4 meV more in the first or 8 meV in the second, and that gain is counted. One that runs out of steps may have up to 50 meV left. The size correction (after Kumagai and Oba) uses a static permittivity of 11.5 to 12.0 by axis, from our DFT code's perturbation theory with r²SCAN. That functional gives this crystal a direct gap of only 0.25 eV, so the permittivity is a rough one, from a coarse k-mesh that avoids the points of high symmetry.", "Aligned by the mean electrostatic potential, HSE06's valence-band top lies 0.63 eV below r²SCAN's, and its conduction-band bottom 0.11 eV above r²SCAN's, whose gap is 0.26 eV with the supercell's settings. Unless it is said below, a deep level stays put while those edges move, so its depth changes by that edge's shift.", "The defect is neutral at every Fermi level, with no level in the gap. No negative state was found to be stable in the gap (though the crossing (0/−1) lies only 0.42 eV inside the conduction band).", "At a charge of 0, its 2 nearest Cu (at first 2.29 Å away) move about 0.7 Å outwards, and its 2 nearest In (at first 2.51 Å away) move about 0.45 Å inwards.", "These energies put the crystal 2 meV per atom above its competing phases of other formulas, which is within the functional's error, so it is taken as level with them, which narrows the chemical potentials' range or fixes them."]}, "run_times": {"this_property": ["Our DFT code, r²SCAN single point (8 atoms, 60 k-points): 11 s on 4 vCPUs (AMD EPYC).", "Our DFT code, HSE06 single point with band energies (8 atoms, 75 k-points, bands at 1 k-point): 77 s on 16 vCPUs (AMD EPYC).", "Our DFT code, r²SCAN single point with band energies (8 atoms, 5×5×5 k-mesh, bands at 4 k-points): 16 s on 4 vCPUs (AMD EPYC).", "Our DFT code, r²SCAN DFPT permittivity and Born charges with their ground state (8 atoms, 48 k-points): 2.9 min on 16 vCPUs (AMD EPYC).", "Our DFT code, r²SCAN DFPT Γ-point phonons with their ground state (8 atoms, 48 k-points): 13 min on 16 vCPUs (AMD EPYC).", "pydefect, finite-size charge corrections, 11 runs: 2 to 3 s each on 4 vCPUs, summing to 24 s.", "Its runs, timed or not, include those on the perfect crystal, and any on an element, but not those behind its hull of competing phases."]}}